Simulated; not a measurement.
{"formula": "NbSeCl3", "space_group": "P2/c", "property": "electronic permittivity and Born charges", "method": {"name": "HSE06 perturbation theory, with the ions held, on the structure from r²SCAN+rVV10", "program": "dft", "known_error": "In our tests of HSE06 on 19 crystals without moments, the electronic permittivity was typically 2% from the measured one, and at worst 35% too low."}, "notes": ["The indices and the reflectance, at normal incidence, hold well below the gap and above the vibrations, and the polarisability is by Clausius and Mossotti's relation. A single permittivity is a mean over directions, and the single index and the reflectance follow from the mean electronic permittivity. The principal indices are listed lowest first, and the birefringence is their spread.", "Tensors have x along a and y in the plane of a and b, and a Born tensor is that of the atom at its site's listed position, with a row for each direction of the field. An element's sites are numbered in the structure's order.", "The structure's stability wasn't tested in HSE06."], "caution": "Some of these results are doubtful; see the notes after them.", "structure": {"cell": {"a": 6.255, "b": 6.715, "c": 11.932, "beta": 98.67}, "sites": [["Nb", "4g", 0.0732, 0.145, 0.1459], ["Se", "4g", 0.1719, 0.429, 0.3016], ["Cl", "4g", 0.1563, 0.1793, 0.5446], ["Cl", "4g", 0.2508, 0.0507, 0.8046], ["Cl", "4g", 0.3612, 0.2905, 0.0673]], "relaxed_in": "r²SCAN+rVV10", "starting_structure": "a measured one from the Crystallography Open Database"}, "values": {"electronic_permittivity": 4.44, "refractive_index": 2.11, "principal_refractive_indices": [1.957, 2.022, 2.324], "birefringence": 0.367, "reflectance_below_the_gap": 0.127, "electronic_polarisability_Å3_per_formula_unit": 15.8, "electronic_permittivity_tensor": [[4.35, 0, -0.52], [0, 3.83, 0], [-0.52, 0, 5.14]], "born_charges_e": [{"site": "Nb", "mean": 2.93, "tensor": [[2.76, 0.3, -0.86], [0.24, 2.1, 0.18], [-0.84, 0.24, 3.92]]}, {"site": "Se", "mean": 0.16, "tensor": [[0.6, -0.08, 0.39], [-0.49, -0.05, -0.23], [0.18, -0.16, -0.08]]}, {"site": "Cl1", "mean": -1.11, "tensor": [[-0.33, -0.19, 0.06], [-0.13, -0.82, 0.51], [-0.18, 0.87, -2.19]]}, {"site": "Cl2", "mean": -0.73, "tensor": [[-0.8, -0.48, -0.11], [-0.4, -0.67, -0.25], [0.11, -0.08, -0.73]]}, {"site": "Cl3", "mean": -1.24, "tensor": [[-2.22, -0.74, 0.53], [-0.43, -0.57, 0.31], [0.74, 0.45, -0.92]]}]}, "ground_state": {"method": "r²SCAN+rVV10", "program": "dft", "energy_above_hull_meV_per_atom": 0, "magnetic_order": "none"}, "notes_on_the_results": {"notes": ["Where the gap without exact exchange is narrow or closed, as it is here, HSE06's electronic permittivity can be far off.", "The remaining notes are on the crystal's structure and ground state.", "At its size, the gap in r²SCAN+rVV10 is typically 20 to 40% too narrow, by our tests, and can be under half the real one."]}, "run_times": {"this_property": ["HSE06 single point (20 atoms, 24 k-points): 23 s on 16 vCPUs (AMD EPYC).", "HSE06 DFPT permittivity and Born charges with their ground state (20 atoms, 24 k-points, further k-points of its own for the field's response): 3.4 min on 32 vCPUs (Intel Xeon).", "Together these used 1.9 vCPU-hours."]}}